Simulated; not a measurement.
{"series": "Responses to fields and strains: Fluorite oxides with 6 Sn on cation sites, in a cell of 32 formula units, stress-free", "what_changes": "the host", "about": "These values are gathered from the members' own records, and the series may have further members that aren't given here. A pair of members is compared in the methods that have both. The methods disagree on it if two put it in opposite orders, each by more than any stated margin, and it's otherwise too close to tell if one is within that margin. Signs are counted likewise. A percentage is null where the mean size is within the margin. Agreement between methods doesn't show that they're right.", "quantities": [{"quantity": "the polar phase's mean static permittivity", "methods_and_checks": ["DFT, for one domain at 0 K, from structures that the learned potential PET-MAD proposed. Each functional has its own relaxations. Against measurements, the static permittivity of stress-free cells in r²SCAN+rVV10 had errors of −31 to +145% (8 values) in HfO2 and its alloys and −11 to +27% (6 values) in ZrO2 and its alloys."], "members": [{"member": "Hf0.5Zr0.5O2", "r²SCAN+rVV10": 23.2, "r²SCAN": 23.7, "PBEsol": 24.5, "LDA": 22.8, "HSE06": 23.6}, {"member": "HfO2", "r²SCAN+rVV10": 21.4, "r²SCAN": 22.2, "PBEsol": 22.8, "LDA": 21.1, "HSE06": 22.0}, {"member": "ZrO2", "r²SCAN+rVV10": 25.0, "r²SCAN": 25.3, "PBEsol": 26.4, "LDA": 24.6, "HSE06": 24.9}], "agreement": {"margin": 0.2, "all methods": {"on_each_member's_sign": {"agree": 3, "disagree": 0}, "on_each_pair's_order": {"agree": 3, "disagree": 0}}, "r²SCAN against r²SCAN+rVV10": {"on_each_member's_sign": {"agree": 3, "disagree": 0}, "on_each_pair's_order": {"agree": 3, "disagree": 0}, "mean_difference": 0.533, "mean_absolute_difference_as_percent_of_the_mean_size": 2.3, "mean_absolute_difference_in_changes_between_members_as_percent_of_their_mean_size": 13.9}, "PBEsol against r²SCAN+rVV10": {"on_each_member's_sign": {"agree": 3, "disagree": 0}, "on_each_pair's_order": {"agree": 3, "disagree": 0}, "mean_difference": 1.37, "mean_absolute_difference_as_percent_of_the_mean_size": 5.9, "mean_absolute_difference_in_changes_between_members_as_percent_of_their_mean_size": 2.8}, "LDA against r²SCAN+rVV10": {"on_each_member's_sign": {"agree": 3, "disagree": 0}, "on_each_pair's_order": {"agree": 3, "disagree": 0}, "mean_difference": -0.367, "mean_absolute_difference_as_percent_of_the_mean_size": 1.6, "mean_absolute_difference_in_changes_between_members_as_percent_of_their_mean_size": 2.8}, "HSE06 against r²SCAN+rVV10": {"on_each_member's_sign": {"agree": 3, "disagree": 0}, "on_each_pair's_order": {"agree": 3, "disagree": 0}, "mean_difference": 0.3, "mean_absolute_difference_as_percent_of_the_mean_size": 1.6, "mean_absolute_difference_in_changes_between_members_as_percent_of_their_mean_size": 19.4}}}, {"quantity": "the polar phase's e33, in C/m²", "methods_and_checks": ["DFT, for one domain at 0 K, from structures that the learned potential PET-MAD proposed. Each functional has its own relaxations. Signs are for an axis along the polarisation, as counted from the fluorite structure. This quantity wasn't checked against measurements in HfO2 or ZrO2."], "members": [{"member": "Hf0.5Zr0.5O2", "r²SCAN+rVV10": -2.68, "r²SCAN": -2.49, "PBEsol": -2.45, "LDA": -2.32, "HSE06": -2.79}, {"member": "HfO2", "r²SCAN+rVV10": -2.41, "r²SCAN": -2.53, "PBEsol": -2.24, "LDA": -2.01, "HSE06": -2.83}, {"member": "ZrO2", "r²SCAN+rVV10": -2.83, "r²SCAN": -2.44, "PBEsol": -2.65, "LDA": -2.64, "HSE06": -2.52}], "agreement": {"margin": 0.015, "all methods": {"on_each_member's_sign": {"agree": 3, "disagree": 0}, "on_each_pair's_order": {"agree": 0, "disagree": 3}}, "r²SCAN against r²SCAN+rVV10": {"on_each_member's_sign": {"agree": 3, "disagree": 0}, "on_each_pair's_order": {"agree": 0, "disagree": 3}, "mean_difference": 0.153, "mean_absolute_difference_as_percent_of_the_mean_size": 8.8, "mean_absolute_difference_in_changes_between_members_as_percent_of_their_mean_size": 121.4}, "PBEsol against r²SCAN+rVV10": {"on_each_member's_sign": {"agree": 3, "disagree": 0}, "on_each_pair's_order": {"agree": 3, "disagree": 0}, "mean_difference": 0.193, "mean_absolute_difference_as_percent_of_the_mean_size": 7.3, "mean_absolute_difference_in_changes_between_members_as_percent_of_their_mean_size": 14.3}, "LDA against r²SCAN+rVV10": {"on_each_member's_sign": {"agree": 3, "disagree": 0}, "on_each_pair's_order": {"agree": 3, "disagree": 0}, "mean_difference": 0.317, "mean_absolute_difference_as_percent_of_the_mean_size": 12.0, "mean_absolute_difference_in_changes_between_members_as_percent_of_their_mean_size": 50.0}, "HSE06 against r²SCAN+rVV10": {"on_each_member's_sign": {"agree": 3, "disagree": 0}, "on_each_pair's_order": {"agree": 0, "disagree": 3}, "mean_difference": -0.0733, "mean_absolute_difference_as_percent_of_the_mean_size": 10.6, "mean_absolute_difference_in_changes_between_members_as_percent_of_their_mean_size": 173.8}}}, {"quantity": "the polar phase's d33 with its plane clamped, in pm/V", "methods_and_checks": ["DFT, for one domain at 0 K, from structures that the learned potential PET-MAD proposed. Each functional has its own relaxations. Signs are for an axis along the polarisation, as counted from the fluorite structure. This quantity wasn't checked against measurements in HfO2 or ZrO2."], "members": [{"member": "Hf0.5Zr0.5O2", "note": "Its own record lists a doubt. The polar phase's softest strain has a modulus of 67 GPa in r²SCAN+rVV10, 54 GPa in r²SCAN, 64 GPa in PBEsol, 78 GPa in LDA and 38 GPa in HSE06, so the constants d that involve it are uncertain.", "r²SCAN+rVV10": -7.74, "r²SCAN": -7.17, "PBEsol": -7.28, "LDA": -6.43, "HSE06": -8.32}, {"member": "HfO2", "note": "Its own record lists a doubt. The polar phase's softest strain has a modulus of 75 GPa in r²SCAN+rVV10, 59 GPa in r²SCAN, 69 GPa in PBEsol, 84 GPa in LDA and 41 GPa in HSE06, so the constants d that involve it are uncertain.", "r²SCAN+rVV10": -6.62, "r²SCAN": -7.14, "PBEsol": -6.38, "LDA": -5.28, "HSE06": -8.34}, {"member": "ZrO2", "note": "Its own record lists a doubt. The polar phase's softest strain has a modulus of 60 GPa in r²SCAN+rVV10, 49 GPa in r²SCAN, 58 GPa in PBEsol, 73 GPa in LDA and 37 GPa in HSE06, so the constants d that involve it are uncertain.", "r²SCAN+rVV10": -8.47, "r²SCAN": -7.14, "PBEsol": -8.14, "LDA": -7.68, "HSE06": -7.38}], "agreement": {"margin": 0.05, "all methods": {"on_each_member's_sign": {"agree": 3, "disagree": 0}, "on_each_pair's_order": {"agree": 0, "disagree": 2, "too_close_to_tell": 1}}, "r²SCAN against r²SCAN+rVV10": {"on_each_member's_sign": {"agree": 3, "disagree": 0}, "on_each_pair's_order": {"agree": 0, "disagree": 0, "too_close_to_tell": 3}, "mean_difference": 0.46, "mean_absolute_difference_as_percent_of_the_mean_size": 10.6, "mean_absolute_difference_in_changes_between_members_as_percent_of_their_mean_size": 100.0}, "PBEsol against r²SCAN+rVV10": {"on_each_member's_sign": {"agree": 3, "disagree": 0}, "on_each_pair's_order": {"agree": 3, "disagree": 0}, "mean_difference": 0.343, "mean_absolute_difference_as_percent_of_the_mean_size": 4.5, "mean_absolute_difference_in_changes_between_members_as_percent_of_their_mean_size": 11.9}, "LDA against r²SCAN+rVV10": {"on_each_member's_sign": {"agree": 3, "disagree": 0}, "on_each_pair's_order": {"agree": 3, "disagree": 0}, "mean_difference": 1.15, "mean_absolute_difference_as_percent_of_the_mean_size": 15.1, "mean_absolute_difference_in_changes_between_members_as_percent_of_their_mean_size": 29.7}, "HSE06 against r²SCAN+rVV10": {"on_each_member's_sign": {"agree": 3, "disagree": 0}, "on_each_pair's_order": {"agree": 0, "disagree": 2, "too_close_to_tell": 1}, "mean_difference": -0.403, "mean_absolute_difference_as_percent_of_the_mean_size": 14.8, "mean_absolute_difference_in_changes_between_members_as_percent_of_their_mean_size": 151.9}}}, {"quantity": "the tetragonal phase's mean static permittivity", "methods_and_checks": ["DFT, for one domain at 0 K, from structures that the learned potential PET-MAD proposed. Each functional has its own relaxations. Against measurements, the static permittivity of stress-free cells in r²SCAN+rVV10 had errors of −31 to +145% (8 values) in HfO2 and its alloys and −11 to +27% (6 values) in ZrO2 and its alloys."], "members": [{"member": "Hf0.5Zr0.5O2", "note": "In r²SCAN and HSE06 the tetragonal cell has distorted with the cell's own period, and only 54 to 69% of the Hf and Zr that could have eight bonds keep them. That can halve its permittivity. The other methods are in a less distorted form. The tetragonal phase's ions don't respond linearly to fields of ±1 MV/cm in r²SCAN+rVV10, so its linear values may hold only for much smaller ones. The tetragonal phase's atoms moved further after its cell was relaxed, which leaves a stress of 0.9 GPa in PBEsol.", "r²SCAN+rVV10": 60.9, "r²SCAN": 75.9, "PBEsol": 52.1, "LDA": 65.8, "HSE06": 106.3}, {"member": "HfO2", "note": "In every method the tetragonal cell has distorted with the cell's own period, and only 62 to 73% of the Hf and Zr that could have eight bonds keep them. That can halve its permittivity.", "r²SCAN+rVV10": 53.4, "PBEsol": 47.3, "LDA": 48.5}, {"member": "ZrO2", "note": "In r²SCAN and HSE06 the tetragonal cell has distorted with the cell's own period, and only 69% of the Hf and Zr that could have eight bonds keep them. That can halve its permittivity. The other methods are in a less distorted form.", "r²SCAN+rVV10": 53.8, "r²SCAN": 56.8, "PBEsol": 66.1, "LDA": 50.8, "HSE06": 60.3}], "agreement": {"margin": 0.5, "all methods": {"on_each_member's_sign": {"agree": 3, "disagree": 0}, "on_each_pair's_order": {"agree": 1, "disagree": 1, "too_close_to_tell": 1}}, "PBEsol against r²SCAN+rVV10": {"on_each_member's_sign": {"agree": 3, "disagree": 0}, "on_each_pair's_order": {"agree": 1, "disagree": 1, "too_close_to_tell": 1}, "mean_difference": -0.867, "mean_absolute_difference_as_percent_of_the_mean_size": 16.2, "mean_absolute_difference_in_changes_between_members_as_percent_of_their_mean_size": 281.3}, "LDA against r²SCAN+rVV10": {"on_each_member's_sign": {"agree": 3, "disagree": 0}, "on_each_pair's_order": {"agree": 2, "disagree": 0, "too_close_to_tell": 1}, "mean_difference": -1.0, "mean_absolute_difference_as_percent_of_the_mean_size": 7.6, "mean_absolute_difference_in_changes_between_members_as_percent_of_their_mean_size": 130.7}, "r²SCAN against r²SCAN+rVV10": {"on_each_member's_sign": {"agree": 2, "disagree": 0}, "on_each_pair's_order": {"agree": 1, "disagree": 0}, "mean_difference": 9.0, "mean_absolute_difference_as_percent_of_the_mean_size": 15.7, "mean_absolute_difference_in_changes_between_members_as_percent_of_their_mean_size": 169.0}, "HSE06 against r²SCAN+rVV10": {"on_each_member's_sign": {"agree": 2, "disagree": 0}, "on_each_pair's_order": {"agree": 1, "disagree": 0}, "mean_difference": 25.9, "mean_absolute_difference_as_percent_of_the_mean_size": 45.2, "mean_absolute_difference_in_changes_between_members_as_percent_of_their_mean_size": 547.9}}}, {"quantity": "the monoclinic phase's mean static permittivity", "methods_and_checks": ["DFT, for one domain at 0 K, from structures that the learned potential PET-MAD proposed. Each functional has its own relaxations. Against measurements, the static permittivity of stress-free cells in r²SCAN+rVV10 had errors of −31 to +145% (8 values) in HfO2 and its alloys and −11 to +27% (6 values) in ZrO2 and its alloys."], "members": [{"member": "Hf0.5Zr0.5O2", "r²SCAN+rVV10": 18.8, "r²SCAN": 19.2, "PBEsol": 19.7, "LDA": 18.3, "HSE06": 18.6}, {"member": "HfO2", "r²SCAN+rVV10": 17.7, "r²SCAN": 18.3, "PBEsol": 18.6, "LDA": 17.4, "HSE06": 17.8}, {"member": "ZrO2", "r²SCAN+rVV10": 19.7, "r²SCAN": 20.1, "PBEsol": 20.7, "LDA": 19.4, "HSE06": 19.5}], "agreement": {"margin": 0.2, "all methods": {"on_each_member's_sign": {"agree": 3, "disagree": 0}, "on_each_pair's_order": {"agree": 3, "disagree": 0}}, "r²SCAN against r²SCAN+rVV10": {"on_each_member's_sign": {"agree": 3, "disagree": 0}, "on_each_pair's_order": {"agree": 3, "disagree": 0}, "mean_difference": 0.467, "mean_absolute_difference_as_percent_of_the_mean_size": 2.5, "mean_absolute_difference_in_changes_between_members_as_percent_of_their_mean_size": 10.0}, "PBEsol against r²SCAN+rVV10": {"on_each_member's_sign": {"agree": 3, "disagree": 0}, "on_each_pair's_order": {"agree": 3, "disagree": 0}, "mean_difference": 0.933, "mean_absolute_difference_as_percent_of_the_mean_size": 5.0, "mean_absolute_difference_in_changes_between_members_as_percent_of_their_mean_size": 5.0}, "LDA against r²SCAN+rVV10": {"on_each_member's_sign": {"agree": 3, "disagree": 0}, "on_each_pair's_order": {"agree": 3, "disagree": 0}, "mean_difference": -0.367, "mean_absolute_difference_as_percent_of_the_mean_size": 2.0, "mean_absolute_difference_in_changes_between_members_as_percent_of_their_mean_size": 10.0}, "HSE06 against r²SCAN+rVV10": {"on_each_member's_sign": {"agree": 3, "disagree": 0}, "on_each_pair's_order": {"agree": 3, "disagree": 0}, "mean_difference": -0.1, "mean_absolute_difference_as_percent_of_the_mean_size": 0.9, "mean_absolute_difference_in_changes_between_members_as_percent_of_their_mean_size": 15.0}}}]}